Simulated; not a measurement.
{"film": "amorphous In–Ga–Zn oxide (In:Ga:Zn = 1:1:2)", "defect": "one H in an oxygen vacancy", "method": "Plane-wave PAW DFT in VASP 6.6.1, with the potentials In_d, Ga_d_GW, Zn, O and H, at 450 eV, in a periodic amorphous cell of about 72 metal atoms, made self-consistent at the one k-point (¼, ¼, ¼). Each run begins with a rough one in PBEsol, which in a charged cell gives a BRMIX warning, as it starts from neutral atoms. Every run is a single point at a structure that r²SCAN relaxed in our DFT code, in a cell that a learned potential had quenched. A defect's structure is a minimum from a search about one site. It needn't be the lowest there, nor its charge the stable one. The cell has one defect for about 100 O, and a uniform background cancels any charge. Its O are matched to the perfect film's by the least movement, which also names any vacant site, and a distance from the defect is from the nearest of that site and its H. r²SCAN and LAK are meta-GGAs, and HSE06 is a screened hybrid. A quadrupole coupling, as NMR sees it, is C_Q = eQV_zz/h, where V_zz is the largest principal value in size of the electric field gradient at the nucleus, with the atoms at rest and no spin. η is that tensor's asymmetry, from 0 to 1, and near 1 the sign of C_Q means little. Q is 2.85783 for ²H, −25.58 for ¹⁷O, 772 for ¹¹⁵In, 107 for ⁷¹Ga and 122 for ⁶⁷Zn, in mb (Pyykkö, Mol. Phys. 116, 1328, 2018), the last good to 8%. The cores are frozen, so their polarisation is left out. The atoms described are any H, any hydroxyl's O, the nearest metal to any H on metal and, where electrons are trapped, the nearby metal or pair of metals whose spheres gain most s electrons in r²SCAN. Beside an H, those must also match the metals that hold the electrons in our DFT code. If that leaves no O or no metal, the most changed one is added, which is that within 4 Å whose 1s level the defect moves most, up or down. In, Ga and Zn count as bonded to O within 2.65, 2.35 and 2.5 Å, and to H within 2.45, 2.2 and 2.25, and H to O within 1.3.", "film's_making": "The film is modelled by 8 cubic, periodic and stoichiometric cells of 162 atoms, with no surface and no hydrogen of their own. A learned potential cooled each from a melt, at 30 K/ps from 1,900 to 700 K, at no pressure. Most compositions were cooled more slowly, but those like this one then tend to crystallise. r²SCAN relaxed the cells to zero pressure, though a cube keeps a shear stress of about 1 GPa, and aged them: it put a vacancy (neutral, and +2) or a proton at each O, or a hydride beside each metal atom, relaxed, undid that and relaxed again, and kept any form that was over 0.04 eV lower with no O–O or metal–metal bond. A wider search can still find lower ones. A sputtered or ALD film isn't made so, and its structure may differ.", "known_errors": "Against PySCF's r²SCAN with all electrons in 11 small molecules, the gradients at In, Ga and Zn were on average 10 to 12% too small with the usual potentials, and 2 to 4% with semicore ones, which free the next s and p shells. With either they were about 4% too small at O, and 3% too large at H. In four cells of amorphous InGaZnO₄, semicore potentials raised In's by 10%, Ga's by 9% and Zn's by 4%. No value here is corrected for that. In five defects' cells with the usual potentials, a cutoff of 600 eV or four k-points moved an element's in r²SCAN by under 1% on average. No larger cell was tried, and no second code has repeated a film.", "lab_check": "Against seven measured couplings of Zn, Ga and O in crystalline oxides and hydroxides, r²SCAN's median miss was 20%, which misses our bar of 15%, LAK's 20% and HSE06's 18%. r²SCAN's were 20 to 26% too small at three Ga, 43% at the one Zn, and up to 17% too large at three O. With semicore potentials, which we tried afterwards, its median miss was 18%. We found none at In or H, or in a film.", "series": "Quadrupole couplings: single H atoms in oxygen vacancies in amorphous In–Ga–Zn oxide (In:Ga:Zn = 1:1:2)", "cell": {"name": "cell 2, site 126", "atoms_with_no_defect": "In18 Ga18 Zn36 O90", "side_Å": 12.79, "film's_density_g/cm³": 5.67}, "charge": "+1", "hydrogen_is": "H on metal", "metals_about_the_vacant_site_in_the_perfect_film": "In3Zn", "atoms_within_4_Å_of_the_defect_or_described_below,_by_their_numbers_in_this_cell,_xyz_in_Å": "the vacant site: -0.51 -0.08 0.27; H 161: 0.00 0.00 0.00; Zn 58: 0.82 -0.73 1.44; In 3: 0.40 -1.01 -1.46; O 137: -0.76 -0.28 2.32; In 2: -2.60 -0.63 1.19; O 94: -2.48 1.60 0.22; In 17: -1.22 1.91 -1.34; O 96: -1.12 0.11 -2.46; O 77: 2.57 -0.43 0.88; O 131: -0.24 -2.82 -0.44; O 122: 1.87 0.30 -2.18; O 144: 0.75 2.67 -1.03; O 119: -2.88 -1.63 -0.69; O 102: 0.83 -2.69 2.11; In 0: 2.92 1.59 -0.98; Zn 64: -2.58 -1.03 -2.57; O 80: -2.65 -2.44 2.46; O 121: 1.32 -2.22 -2.89; Zn 41: -2.10 3.21 1.56; O 132: -3.36 0.42 2.88; In 15: -1.56 1.05 3.89; In 1: -0.73 -2.30 3.56", "about_this_form": ["The film doesn't go back once this defect is undone, so its changes include a lasting rearrangement."], "nuclei": [{"nucleus": "²H of atom 161", "is": "an H on metal", "neighbours_(and_how_many_O_each_metal_has)": "Zn at 1.81 Å (3 O), In at 1.82 Å (4 O); nearest O at 2.46 and 2.70 Å", "C_Q_MHz": {"r²SCAN": 0.037, "LAK": 0.039, "HSE06": 0.038}, "η": {"r²SCAN": 0.92, "LAK": 0.91, "HSE06": 0.95}}, {"nucleus": "¹⁷O of atom 94", "is": "the most changed O within 4 Å", "neighbours_(and_how_many_O_each_metal_has)": "In at 2.03 Å (4 O), Zn at 2.13 Å (4 O), Zn at 2.13 Å (4 O), In at 2.44 Å (6 O)", "from_the_defect_Å": 2.6, "in_the_perfect_film": "Zn at 2.00 Å (4 O), In at 2.03 Å (5 O), Zn at 2.11 Å (4 O), In at 2.40 Å (6 O)", "moved_from_there_Å": 0.17, "in_the_perfect_film_in_r²SCAN": {"C_Q_MHz": -2.19, "η": 0.4}, "C_Q_MHz": {"r²SCAN": -3.45, "LAK": -3.18, "HSE06": -3.76}, "η": {"r²SCAN": 0.36, "LAK": 0.31, "HSE06": 0.39}}, {"nucleus": "⁶⁷Zn of atom 58", "is": "the nearest metal to an H on metal", "neighbours": "O at 1.87, 1.87 and 2.07 Å; H at 1.81 Å; nearest metal In at 2.93 Å", "from_the_defect_Å": 1.81, "in_the_perfect_film": "O at 1.88, 1.89, 1.97 and 2.14 Å; nearest metal In at 3.04 Å", "moved_from_there_Å": 0.18, "in_the_perfect_film_in_r²SCAN": {"C_Q_MHz": 25.0, "η": 0.97}, "C_Q_MHz": {"r²SCAN": -40.1, "LAK": -40.2, "HSE06": -42.1}, "η": {"r²SCAN": 0.75, "LAK": 0.77, "HSE06": 0.71}}], "other_atoms_within_4_Å": {"columns": "the atom (and its neighbours), its distance from the defect in Å, C_Q in MHz in the perfect film in r²SCAN, the same here in r²SCAN, LAK and HSE06, and η here in r²SCAN", "rows": ["In 3 (4 O and 1 H, was 5 O) 1.82 289 297 296 312 0.83", "O 137 (In3Zn) 2.07 3.91 2.83 2.70 2.92 0.41", "In 2 (6 O) 2.35 191 -187 -185 -195 0.49", "In 17 (4 O, was 5 O) 2.63 -219 -354 -350 -380 0.77", "O 96 (In2Zn2) 2.70 2.16 1.87 1.82 1.94 0.54", "O 77 (GaZn2, was InGaZn2) 2.75 2.50 2.61 2.42 2.72 0.68", "O 131 (In2Ga) 2.84 5.67 5.34 4.99 5.58 0.54", "O 122 (In3) 2.89 2.70 1.87 1.57 2.08 0.76", "O 144 (In3Ga) 2.96 1.63 2.00 1.83 2.09 0.73", "O 119 (In3Zn) 2.99 -1.02 -2.14 -1.99 -2.26 0.61", "O 102 (InGaZn2) 3.46 2.02 -1.77 -1.70 -1.86 0.62", "In 0 (5 O, was 6 O) 3.47 -288 -325 -324 -346 0.23", "Zn 64 (4 O) 3.64 -40.1 38.8 39.4 39.6 0.83", "O 80 (In2Zn2) 3.87 -2.80 1.93 1.74 2.10 0.85", "O 121 (In2GaZn) 3.87 -2.52 2.52 2.32 2.66 0.92", "Zn 41 (4 O) 3.88 19.7 21.1 21.5 21.6 0.70", "O 132 (In2Zn2) 3.90 -1.71 1.57 1.52 -1.55 0.91", "In 15 (6 O) 3.93 -216 192 189 201 0.42", "In 1 (6 O) 3.97 -110 -136 -136 -142 0.50"]}, "run_times": ["r²SCAN ground state, with core levels and field gradients, in VASP, 2 runs (162 atoms): 592 to 608 s each on 16 vCPUs (AMD EPYC).", "LAK ground state, with core levels and field gradients, in VASP (162 atoms): 601 s on 16 vCPUs (AMD EPYC).", "HSE06 ground state, with core levels and field gradients, in VASP (162 atoms): 2,693 s on 16 vCPUs (Intel Xeon)."]}